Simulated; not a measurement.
{"formula": "AlMoO3", "space_group": "P2_1/m", "property": "relaxed structure and formation energy", "method": {"name": "r²SCAN+U (U = 2.7 eV on Mo)", "program": "our DFT code", "known_error": "On oxides and halides with a U in our tests, it missed measured formation enthalpies by 0.03 eV per atom and volumes by 1% on average. Its competing phases and elements may have used any of our builds. Put on one zero, their energies agreed within 0.13 meV per atom in nine of ten, but about one magnetic run in fifty ended in another state."}, "notes": ["The hull is built from a list of measured and predicted phases of these elements, in the same method. Most of those were relaxed by a learned potential and then loosely by DFT, which in a few left the potential's cell as it was.", "The energies of the metals with a U, and of O₂, F₂ and Cl₂, each have a shift that is fitted to measured formation enthalpies.", "A label such as O1 counts that element's sites, in the structure's order.", "The formation energy is relative to fcc Al, Mo's fitted energy and O₂'s fitted energy.", "In r²SCAN+U, our DFT code puts Mo₂O₃, of which our lists have no measured sample, 0.2 eV per Mo below a mixture of Mo and MoO₂, with the metal at its fitted energy. VASP, whose U acts on other orbitals, puts it 0.1 eV above. So the energy of a reaction in which trivalent Mo changes its valence is unsure by a few tenths of an eV per Mo, which can bear on the energy above the hull.", "Its gap is called direct or indirect in the zone of the magnetic cell, which is twice as large as the crystal's primitive cell and folds its bands.", "The gap in r²SCAN+U may be too narrow, but a U on Mo or W can also open a gap in a crystal that is really a metal.", "r²SCAN+U can choose the wrong magnetic order, or give one to a crystal that really has none."], "caution": "Some of these results are doubtful; see the notes after them.", "structure": {"cell": {"a": 5.122, "b": 3.305, "c": 7.214, "beta": 102.64}, "sites": [["Al", "2e", -0.0018, 0.25, 0.1674], ["Mo", "2e", 0.5034, 0.25, 0.6748], ["O", "2e", 0.261, 0.25, 0.391], ["O", "2e", 0.6933, 0.25, 0.2356], ["O", "2e", 0.8741, 0.25, 0.891]], "relaxed_in": "r²SCAN+U (U = 2.7 eV on Mo)", "before_relaxation": {"source": "a calculated one from the Alexandria database", "space_group": "P2_1/m", "cell": {"a": 5.249, "b": 3.344, "c": 7.505, "beta": 105.18}, "sites": [["Al", "2e", 0.0131, 0.25, 0.1656], ["Mo", "2e", 0.48, 0.25, 0.6824], ["O", "2e", 0.2897, 0.25, 0.3849], ["O", "2e", 0.7218, 0.25, 0.2382], ["O", "2e", 0.8664, 0.25, 0.895]]}}, "values": {"formation_energy_eV_per_atom": -2.573, "energy_above_hull_meV_per_atom": 89, "band_gap_eV": 3.44, "gap_is_direct": false, "least_direct_gap_eV": 3.51, "density_g_per_cm3": 4.76, "volume_Å3_per_atom": 11.92, "magnetic_order": "antiferromagnetic", "kind_of_order_is_decided_in_this_method": true, "net_moment_μB_per_formula_unit": 0.0, "dimensions_of_bonding": 3, "is_polar": false, "nearest_neighbours_Å": {"Al–O": 1.74, "Mo–O": 2.11}, "neighbours": {"Al": "5 O (1 at 1.74, 3 at 1.86 and 1 at 1.96 Å)", "Mo": "6 O at 2.11 to 2.18 Å [MoO₆ octahedron, angles 73 to 103°]", "O1": "1 Al at 1.86 Å and 3 Mo (1 at 2.15 and 2 at 2.16 Å)", "O2": "1 Al at 1.74 Å and 2 Mo at 2.11 Å", "O3": "3 Al (2 at 1.86 and 1 at 1.96 Å) and 1 Mo at 2.18 Å"}, "shortest_distances_of_other_pairs_Å": {"Al–Al": 2.93, "Mo–Mo": 3.01, "Al–Mo": 3.05}, "lowest_mixture_of_other_formulas": [{"formula": "Al2O3", "space_group": "R-3c", "share_of_atoms": 0.5, "formation_energy_eV_per_atom": -3.397, "structure_is_from": "the Materials Project"}, {"formula": "Mo2O3", "space_group": "R-3c", "share_of_atoms": 0.5, "formation_energy_eV_per_atom": -1.926, "structure_is_by_analogy": true}], "energy_above_that_mixture_meV_per_atom": 89}, "notes_on_the_results": {"notes": ["DFT reaches this structure both by itself and after a learned potential has taken the relaxation's first steps. No distortion of lower symmetry was looked for, except any that an order of spins or orbitals brings, so the crystal may be unstable against one.", "Through its 5 O, Al shares edges with 2 Al and 2 Mo, and corners with 2 Al (Al–O–Al 125°) and 4 Mo. Through its 6 O, Mo shares edges with 2 Al and 4 Mo, and corners with 4 Al.", "Another structure of this formula, one from the Materials Project in space group Pnma, lies 109 meV per atom above the crystal.", "Occupations of the d shells' natural orbitals, out of 1 for each spin, with U = 2.7 eV on Mo: Mo, majority 0.99, 0.97 × 2, 0.30, 0.28 and minority 0.26, 0.23, 0.12, 0.11, 0.09.", "A U works against bonds between atoms of Mo or W, and favours moments in their place. In our tests the U stretched the Mo–Mo pairs of four halides 0.6 to 0.7 Å beyond their measured lengths, which r²SCAN alone missed by 0.2 to 0.3. It stretched two other crystals' by 0.2, and left several as they were. In this crystal, atoms of Mo or W have moments, and their polyhedra share edges or faces. Not all such neighbours really bond. But if these do, their moments, their couplings and the gap may be false, and a form with shorter bonds may be more stable. An oxide may also seem much more stable than it is: of 36 with such moments, the U lowered the energy above the hull in 28, and by over 100 meV per atom in 11."]}, "run_times": {"relaxation_and_ground_state": ["The learned potential PET-MAD, first guess at the structure, which DFT may not use (10 atoms): 14 s on 4 vCPUs (Intel Xeon).", "Our DFT code, r²SCAN+U single point, 69 runs: from 3 s (10 atoms, 60 k-points, light settings) to 91 s (20 atoms, 160 k-points, spin-polarised) on 4 vCPUs, summing to 17 min.", "Our DFT code, r²SCAN+U single point, 3 runs (20 atoms, spin-polarised): from 7 s to 20 s (both of those: 72 k-points, light settings) on 16 vCPUs, summing to 43 s.", "Our DFT code, r²SCAN+U search for the lowest filling of the orbitals (10 atoms, 30 k-points, spin-polarised, light settings): 48 s on 4 vCPUs (Intel Xeon 6975P-C).", "Our DFT code, r²SCAN+U relaxation, 10 runs (spin-polarised): from 12 s (10 atoms, 168 k-points, 2 steps) to 34 s (10 atoms, 80 k-points, 7 steps) on 4 vCPUs, summing to 4.2 min.", "Our DFT code, r²SCAN+U relaxation (20 atoms, 160 k-points, spin-polarised, 8 steps): 40 s on 16 vCPUs (AMD EPYC).", "Our DFT code, r²SCAN+U single point with band energies, 2 runs (20 atoms, 168 k-points, spin-polarised): 26 s (bands at 16 k-points) and 42 s (bands at 101 k-points) on 4 vCPUs (Intel Xeon).", "Together these used 1.9 vCPU-hours."]}}